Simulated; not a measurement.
{"formula": "C12H11NO3", "space_group": "Pc", "property": "spin–orbit splittings at the band edges", "method": {"name": "r²SCAN with spin–orbit coupling", "program": "dft", "known_error": "In our tests on 11 semiconductors with no atom heavier than tellurium, r²SCAN's split-off energies were typically 5% under the measured ones (in Carrier and Wei, arXiv:cond-mat/0403409), while its gaps are usually too narrow, and its spin splittings have had only one test against measurement (Sakano et al., arXiv:1205.3005)."}, "notes": ["The bands, and so the gap, were made self-consistent with spin–orbit coupling, with no atom moved.", "Coordinates of k are in the reciprocal axes of the conventional cell.", "The remaining notes are on the crystal's structure and ground state.", "In a crystal of molecules, the gap in r²SCAN+rVV10 was typically 35 to 45% narrower than by G₀W₀ in our tests."], "values": {"r²SCAN_gap_without_the_coupling_eV": 3.32, "r²SCAN_gap_with_the_coupling_eV": 3.32, "valence_top_at": "near k = (0.5, 0.08, 0)", "conduction_bottom_at": "Γ", "valence_spin_splitting_meV": 1, "conduction_spin_splitting_meV": 0, "conduction_spin_splitting_coefficient_α_eV_Å": "under 0.05"}, "structure": {"cell": {"a": 4.988, "b": 10.018, "c": 10.118, "beta": 98.46}, "sites": [["C", "2a", 0, -0.0036, 0], ["C", "2a", 0.0613, 0.08, 0.1102], ["C", "2a", 0.0594, 0.4008, 0.6595], ["C", "2a", 0.4799, 0.3266, 0.0522], ["C", "2a", 0.5986, 0.1255, 0.9262], ["C", "2a", 0.6285, 0.3143, 0.4751], ["C", "2a", 0.6605, 0.2104, 0.0358], ["C", "2a", 0.6699, 0.261, 0.6043], ["C", "2a", 0.7666, 0.0187, 0.9087], ["C", "2a", 0.808, 0.4125, 0.4443], ["C", "2a", 0.8914, 0.1863, 0.1284], ["C", "2a", 0.8858, 0.3045, 0.6961], ["H", "2a", 0.1329, 0.0859, 0.4841], ["H", "2a", 0.149, 0.4743, 0.0056], ["H", "2a", 0.2425, 0.0633, 0.1819], ["H", "2a", 0.2336, 0.439, 0.7245], ["H", "2a", 0.4452, 0.3099, 0.2948], ["H", "2a", 0.4166, 0.1449, 0.8562], ["H", "2a", 0.5334, 0.1843, 0.6302], ["H", "2a", 0.7175, 0.0474, 0.3238], ["H", "2a", 0.7883, 0.4597, 0.3472], ["H", "2a", 0.9234, 0.264, 0.7963], ["H", "2a", 0.9389, 0.2525, 0.2136], ["O", "2a", 0.3255, 0.3672, 0.9503], ["O", "2a", 0.424, 0.2714, 0.3856], ["O", "2a", 0.4915, 0.3801, 0.1662], ["N", "2a", 0.0136, 0.4512, 0.5358]], "relaxed_in": "r²SCAN+rVV10", "starting_structure": "a measured one from the Crystallography Open Database"}, "ground_state": {"method": "r²SCAN+rVV10", "program": "dft", "energy_above_hull_meV_per_atom": 183, "magnetic_order": "none"}, "notes_on_the_results": {"notes": ["Without the coupling, neither edge is a threefold level that lies clear of the other bands, so no split-off energy is given.", "Spins at the valence edge: the band's two branches lie within 1 meV of each other. The edge lies 0.052 Å⁻¹ from the zone-boundary point k = (0.5, 0, 0), where time reversal makes them meet, and 2.0 meV higher than the band there. That is more than the splitting, so the edge has been moved by something else, and no linear coefficient describes it.", "Spins at the conduction edge: the band's two branches lie within 1 meV of each other. Near Γ they have no splitting that is linear in k, or one with a coefficient under 0.05 eV Å."]}, "run_times": {"this_property": ["r²SCAN single point, 2 runs (54 atoms): 10 s (20 k-points) and 10 s (72 k-points) on 16 vCPUs.", "r²SCAN single point with band energies, 3 runs (54 atoms, 20 k-points): from 6 s (bands at 8 k-points) to 20 s (bands at 24 k-points) on 16 vCPUs, summing to 38 s.", "r²SCAN+SOC single point with band energies (54 atoms, 20 k-points, with a search for the band edges over many further k-points): 57 s on 16 vCPUs (AMD EPYC).", "Together these used 31 vCPU-minutes."]}}